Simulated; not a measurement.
{"formula": "Mn2SnCl6", "space_group": "P-31m", "property": "Bader charges", "method": {"name": "r²SCAN+U+rVV10 (U = 1.7 eV on Mn), with Bader's analysis of the density", "program": "our DFT code", "known_error": "In our tests on over 100 crystals, our DFT code's and VASP's mean charges of an element differed by 0.01 e in the median, and by about 0.3 e at most, in perchlorates, where our DFT code's match a calculation with all the electrons."}, "notes": ["A Bader charge is not an oxidation state: in a salt it's usually smaller, and in an alloy it also counts how the atoms share the space.", "Our own script averages the atoms' charges, and gives any maximum of the density on a bond between two like atoms of a non-metal or metalloid to those atoms.", "The values leave out spin–orbit coupling.", "The remaining notes are on the crystal's structure and ground state.", "In our tests on five chlorides and bromides, the gap in r²SCAN with a U was up to 1.5 eV too narrow.", "With spin–orbit coupling a gap in r²SCAN+U+rVV10 is usually too narrow, so it needn't be nearer the real one than the gap without.", "r²SCAN+U+rVV10 can choose the wrong magnetic order, or give one to a crystal that really has none."], "values": {"mean_charges_e": {"Mn": 1.46, "Sn": 1.39, "Cl": -0.72}, "mean_basin_volumes_Å3": {"Mn": 11.2, "Sn": 22.4, "Cl": 29.7}}, "structure": {"cell": {"a": 6.511, "c": 6.088}, "sites": [["Mn", "2c", "1/3", "2/3", 0], ["Sn", "1b", 0, 0, 0.5], ["Cl", "6k", 0.3598, 0, 0.2351]], "relaxed_in": "r²SCAN+U+rVV10 (U = 1.7 eV on Mn)", "starting_structure": "a calculated one from the Alexandria database"}, "ground_state": {"method": "r²SCAN+U+rVV10", "program": "our DFT code", "energy_above_hull_meV_per_atom": 22, "magnetic_order": "antiferromagnetic"}, "run_times": {"this_property": ["Our DFT code, r²SCAN+U+rVV10 single point with Bader charges (18 atoms, 108 k-points, spin-polarised): 30 s on 16 vCPUs (AMD EPYC)."]}}